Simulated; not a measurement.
{"formula": "Ba5Bi2O10", "space_group": "Cc", "property": "band gap under pressure", "method": {"name": "r²SCAN, from cells of slightly less and more volume with the shape and atoms relaxed, at 0 K", "program": "dft", "known_error": "In our tests of r²SCAN on nine mostly stiff crystals without moments, the gap's dE/d ln V was on average 1.0 eV from the measured one and its dE/dP 7 meV per GPa, though a soft crystal's error per GPa can be many times that."}, "notes": ["The slopes leave out spin–orbit coupling, which can change them.", "The remaining notes are on the crystal's structure and ground state.", "The gap in r²SCAN is typically 20 to 30% too narrow, by our tests."], "caution": "The crystal's structure or ground state is in some doubt; see the notes after the results.", "values": {"gap_slope_with_pressure_meV_per_GPa": 24.4, "gap_slope_with_log_volume_eV": -1.35, "least_direct_gap_slope_with_log_volume_eV": -1.71, "hydrostatic_bulk_modulus_GPa": 55.3}, "structure": {"cell": {"a": 6.254, "b": 10.869, "c": 18.474, "beta": 88.55}, "sites": [["Ba", "4a", 0, 0.0088, 0], ["Ba", "4a", 0.0223, 0.0145, 0.7442], ["Ba", "4a", 0.0226, 0.3175, 0.8951], ["Ba", "4a", 0.0475, 0.3409, 0.3507], ["Ba", "4a", 0.505, 0.1685, 0.6235], ["Bi", "4a", 0.0241, 0.3473, 0.7042], ["Bi", "4a", 0.4951, 0.1716, 0.0416], ["O", "4a", 0.0899, 0.4811, 0.2439], ["O", "4a", 0.182, 0.2136, 0.4779], ["O", "4a", 0.2532, 0.3829, 0.6112], ["O", "4a", 0.2119, 0.2353, 0.0032], ["O", "4a", 0.2562, 0.2541, 0.7586], ["O", "4a", 0.2699, 0.1843, 0.2745], ["O", "4a", 0.3157, 0.067, 0.1256], ["O", "4a", 0.4463, 0.4184, 0.3729], ["O", "4a", 0.5182, 0.0174, 0.9781], ["O", "4a", 0.4655, 0.3077, 0.132]], "relaxed_in": "r²SCAN", "starting_structure": "a guess, made by putting other elements into another crystal's structure, and relaxing or resizing it with learned potentials"}, "ground_state": {"method": "r²SCAN", "program": "dft", "energy_above_hull_meV_per_atom": 5, "band_gap_eV": 1.87, "band_gap_with_spin_orbit_eV": 1.89, "magnetic_order": "none"}, "notes_on_the_results": {"notes": ["With 2% less and more volume (steps of 0.02 in ln V), and the shape and atoms relaxed, the pressure changes by +1.16 and −1.06 GPa, which is a bulk modulus of 55.3 GPa. Each 1% of volume changes a by 0.46%, b by 0.41% and c by 0.13%, and the angles too.", "The r²SCAN gap changes by +29 meV when squeezed and by −25 meV when stretched, so dE/d ln V is −1.35 eV and dE/dP is 24.4 meV per GPa.", "The least direct gap changes by +37 meV when squeezed and by −32 meV when stretched, so its dE/d ln V is −1.71 eV and its dE/dP is 31.0 meV per GPa.", "The remaining notes are on the crystal's structure and ground state.", "The crystal's relaxation moved far from the starting structure."]}, "run_times": {"this_property": ["r²SCAN relaxation in a fixed cell, 7 runs (34 atoms, 75 k-points): from 64 s (3 steps) to 2.3 min (6 steps) on 16 vCPUs (AMD EPYC), summing to 12 min.", "r²SCAN single point with band energies, 3 runs (34 atoms, bands at 32 k-points): from 29 s (16 k-points) to 35 s (24 k-points) on 16 vCPUs (AMD EPYC), summing to 98 s.", "Together these used 3.7 vCPU-hours."]}}